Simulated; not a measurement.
{"formula": "TiAl3", "space_group": "I4/mmm", "property": "dilute substitutional solute", "of": {"solute": "Ag"}, "method": {"name": "r²SCAN supercell, relaxed in a fixed cell and corrected for its strain", "program": "dft", "known_error": "In pure non-magnetic metals, plain r²SCAN missed 22 measured heats of solution by 0.13 eV on average and up to 0.5, 32 changes of volume by 0.6 Å³ and up to 3.8, with transition metals' the worst, and 18 bindings with a vacancy by 0.07 eV and up to 0.2, and all three heats at saturation were 0.3 to 0.7 eV too high; no compound was checked."}, "notes": ["One atom of Ag took the place of one of Ti or Al in a supercell of 64 atoms that repeats every 10.8 Å, and the atoms were relaxed in the fixed cell. Each of three unlike sites was calculated.", "No site between the atoms was calculated. Each relaxation kept its starting symmetry, so a lower form with less would have been missed. Zero-point motion and the entropy of vibrations are left out.", "An element's sites are numbered in the order in which the structure lists them."], "caution": "The crystal's structure or ground state is in some doubt; see the notes after the results.", "structure": {"cell": {"a": 3.824, "c": 8.562}, "sites": [["Ti", "2a", 0, 0, 0], ["Al", "2b", 0, 0, 0.5], ["Al", "4d", 0, 0.5, 0.25]], "relaxed_in": "r²SCAN", "starting_structure": "a calculated one from the Materials Project"}, "values": {"replaces": "Ti", "heat_of_solution_from_its_element_eV": 0.48, "chemical_potential_of_the_replaced_atom_for_that_heat_from_its_element_eV": -1.72, "heat_of_solution_at_saturation_eV": 0.56, "change_of_volume_Å3_per_solute_atom": 2.8, "strongest_binding_with_a_neighbouring_vacancy_that_is_not_rare_at_that_chemical_potential_eV": -0.1, "that_vacancy_is_of": "Ti"}, "ground_state": {"method": "r²SCAN", "program": "dft", "energy_above_hull_meV_per_atom": 9, "magnetic_order": "none"}, "notes_on_the_results": {"notes": ["Its heat of solution on Ti is 0.48 eV, counted from fcc Ag (space group Fm-3m). That is for the growth of the host that favours the solute most, with a chemical potential, counted from the element at 0 K, of −1.72 eV for Ti, in equilibrium with elemental Al. It would be 0.85 eV on Al2 and 1.32 eV on Al1, in the growth that favours each. So those differences aren't site preferences. In a growth in which the host is poorest in Ti, the Ag prefers the site of Ti to that of Al2 by 0.68 eV. In a growth in which the host is poorest in Al, the Ag prefers the site of Al2 to that of Ti by 0.57 eV. At saturation the heat on Ti is 0.56 eV, with chemical potentials, counted from the elements at 0 K, of −0.09 eV for Ag and −1.72 eV for Ti, in equilibrium with elemental Al and solid AgAl from Alexandria. That heat depends on how stable solid AgAl really is, for which only a predicted structure was used. The higher that is, the less dissolves.", "Relaxing moves the nearest atoms: 12 Al by 0.05 Å outwards on average. By the cell's stress and the host's bulk modulus, each atom of Ag would swell the crystal by 2.8 Å³, or 18% of a mean atom's volume. The Ag has next to no moment.", "Its binding energy with a vacancy of Ti at 3.82 Å is −0.10 eV, so they repel. There the Ag, which is on Ti, moves 0.09 Å towards the empty site. With other neighbours it is 0.98 eV for Al1 at 2.70 Å and 0.59 eV for Al2 at 2.87 Å. Each is counted from the solute and the vacancy in cells of their own, with every cell corrected for its strain. A lone vacancy takes 0.90 eV on Ti, 2.56 eV on Al1 and 2.82 eV on Al2, in the growth for which the heat of solution is given. A kind that takes over 0.3 eV more than the cheapest is rare, and its binding doesn't count.", "The remaining notes are on the crystal's structure and ground state.", "The crystal lies 9 meV per atom above another structure of this formula, in space group I4/mmm too but with its atoms arranged differently."]}, "run_times": {"this_property": ["Choice of a supercell: 3 s on 16 vCPUs (AMD EPYC).", "r²SCAN single point, 8 runs: from 6 s (4 atoms, 2,304 k-points) to 3.2 min (63 atoms, 144 k-points) on 4 vCPUs, summing to 9.9 min.", "r²SCAN single point, 16 runs: from 15 s (64 atoms, 16 k-points, spin-polarised) to 3.6 min (63 atoms, 144 k-points) on 16 vCPUs, summing to 19 min.", "r²SCAN relaxation in a fixed cell, 16 runs (16 k-points): from 12 s to 3.0 min (both of those: 64 atoms, 4 steps) on 16 vCPUs, summing to 10 min.", "r²SCAN relaxation in a fixed cell, 3 runs (16 k-points): from 59 s (64 atoms, 4 steps) to 1.7 min (63 atoms, spin-polarised, 2 steps) on 4 vCPUs (Intel Xeon), summing to 3.8 min.", "Together these used 8.9 vCPU-hours.", "Its runs, timed or not, include those on the perfect crystal, but not any shared ones behind its elements' energies and its competing phases."]}}